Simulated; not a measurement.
{"formula": "CaCuCrS3", "space_group": "P2_1/m", "property": "electronic permittivity and Born charges", "method": {"name": "HSE06 perturbation theory, with the ions held, on the structure from r²SCAN, in its magnetic order", "program": "dft", "known_error": "In our tests of HSE06 on 15 magnetic insulators, beside four in which it gave no value or didn't finish, the electronic permittivity was typically 6% from the measured one, and no crystal's mean error was much over 10%, except in two compounds of Eu, whose values were 20 and 51% too high."}, "notes": ["The indices and the reflectance, at normal incidence, hold well below the gap and above the vibrations, and the polarisability is by Clausius and Mossotti's relation. A single permittivity is a mean over directions, and the single index and the reflectance follow from the mean electronic permittivity. The principal indices are listed lowest first, and the birefringence is their spread.", "Tensors have x along a and y in the plane of a and b, and a Born tensor is that of the atom at its site's listed position, with a row for each direction of the field. An element's sites are numbered in the structure's order.", "The structure's stability wasn't tested in HSE06.", "The remaining notes are on the crystal's structure and ground state.", "r²SCAN can choose the wrong magnetic order, or give one to a crystal that really has none."], "caution": "Some of these results are doubtful; see the notes after them.", "values": {"electronic_permittivity": 7.24, "refractive_index": 2.69, "principal_refractive_indices": [2.455, 2.786, 2.816], "birefringence": 0.361, "reflectance_below_the_gap": 0.21, "electronic_polarisability_Å3_per_formula_unit": 17.3, "electronic_permittivity_tensor": [[6.5, 0, 0.82], [0, 7.76, 0], [0.82, 0, 7.46]], "born_charges_e": [{"site": "Ca", "mean": 2.94, "tensor": [[3.17, 0, -0.53], [0, 2.59, 0], [-0.54, 0, 3.06]]}, {"site": "Cu", "mean": 0.53, "tensor": [[0.55, 0, 0.14], [0, 0.66, 0], [0.29, 0, 0.39]]}, {"site": "Cr", "mean": 2.6, "tensor": [[1.65, 0, 0.89], [0, 3.47, 0], [0.69, 0, 2.68]]}, {"site": "S1", "mean": -2.11, "tensor": [[-2.18, 0, -0.13], [0, -2.65, 0], [-0.26, 0, -1.48]]}, {"site": "S2", "mean": -1.93, "tensor": [[-1.86, 0, -0.04], [0, -2.36, 0], [-0.04, 0, -1.56]]}, {"site": "S3", "mean": -2.03, "tensor": [[-1.32, 0, -0.34], [0, -1.7, 0], [-0.14, 0, -3.08]]}]}, "structure": {"cell": {"a": 7.368, "b": 3.668, "c": 8.228, "beta": 104.81}, "sites": [["Ca", "2e", 0.2023, 0.25, 0.2525], ["Cu", "2e", 0.0857, 0.25, 0.5904], ["Cr", "2e", 0.669, 0.25, 0.1559], ["S", "2e", 0.1151, 0.25, 0.8716], ["S", "2e", 0.554, 0.25, 0.8546], ["S", "2e", 0.7478, 0.25, 0.4676]], "relaxed_in": "r²SCAN", "starting_structure": "a calculated one from the Open Quantum Materials Database"}, "ground_state": {"method": "r²SCAN", "program": "dft", "energy_above_hull_meV_per_atom": 61, "magnetic_order": "antiferromagnetic"}, "notes_on_the_results": {"notes": ["Where the gap without exact exchange is narrow or closed, as it is here, HSE06's electronic permittivity can be far off.", "The remaining notes are on the crystal's structure and ground state.", "Without a U, the gap in r²SCAN of a compound with moments on an open d shell can be several times too narrow."]}, "run_times": {"this_property": ["HSE06 single point (24 atoms, 18 k-points, spin-polarised): 2.5 min on 16 vCPUs (Intel Xeon).", "HSE06 DFPT permittivity and Born charges with their ground state (24 atoms, 18 k-points, further k-points of its own for the field's response, spin-polarised): 52 min on 32 vCPUs (Intel Xeon).", "Together these used 29 vCPU-hours."]}}